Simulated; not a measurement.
{"formula": "BaLaMnNbO6", "space_group": "P1", "property": "altermagnetism and spin splitting", "method": {"name": "r²SCAN+U (U = 1.7 eV on Mn)", "program": "dft", "known_error": "Its classing of a given order agreed with a second analysis for all 137 antiferromagnets in our tests, so it is as sure as the calculated order and structure."}, "notes": ["The remaining notes are on the crystal's structure and ground state.", "In our tests on oxides of divalent Mn or Ni, the gap in r²SCAN with a U was mostly too narrow, by up to 1.8 eV.", "r²SCAN+U can choose the wrong magnetic order, or give one to a crystal that really has none."], "caution": "The crystal's structure or ground state is in some doubt; see the notes after the results.", "values": {"is_altermagnet": false, "largest_spin_moment_within_a_sphere_μB": 4.2}, "structure": {"cell": {"a": 5.767, "b": 5.76, "c": 5.759, "alpha": 90.42, "beta": 119.45, "gamma": 119.49}, "sites": [["Ba", "1a", 0, 0, 0], ["La", "1a", 0.0035, 0.5163, 0.4869], ["Mn", "1a", 0.5026, 0.2529, 0.75], ["Nb", "1a", 0.5025, 0.7498, 0.2528], ["O", "1a", 0.0226, 0.5321, 0.0577], ["O", "1a", 0.4651, 0.5467, 0.5311], ["O", "1a", 0.4629, 0.9168, 0.95], ["O", "1a", 0.4957, 0.4598, 0.0626], ["O", "1a", 0.5923, 0.0866, 0.4827], ["O", "1a", 0.984, 0.9446, 0.4821]], "relaxed_in": "r²SCAN+U (U = 1.7 eV on Mn)", "starting_structure": "a calculated one from the Alexandria database"}, "ground_state": {"method": "r²SCAN+U", "program": "dft", "energy_above_hull_meV_per_atom": 21, "magnetic_order": "antiferromagnetic"}, "notes_on_the_results": {"notes": ["In the calculated order, spins are opposed in 1/3 of the Mn–Mn pairs at 5.76 Å and in 2/3 at 5.81 Å. The real crystal's pattern can be another.", "It isn't an altermagnet, since a translation takes one spin's atoms to the other's, which makes the two spins' bands the same at every k-point. None of the orders that were searched is one.", "The remaining notes are on the crystal's structure and ground state.", "In rougher runs, whose k-points may differ, another magnetic order lies only 1.7 meV per Mn above the one that is given, and has a gap in r²SCAN+U that is about 0.4 eV narrower."]}}